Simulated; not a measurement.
{"title": "The residual resistivity of Ir (fcc) with Br on sites of Ir, 2.9 for each 100 of all its sites", "composition, at.%": {"Ir": 97.1, "Br": 2.9}, "the perfect crystal": "Ir (fcc), Fm-3m (225)", "series": ["The residual resistivity of Ir (fcc) with Br on sites of Ir", "The residual resistivity of Ir (fcc) with defects, about 3 for each 100 of all the crystal's sites", "The residual resistivity of metals with Br on sites of the host, about 3 for each 100 of all the crystal's sites"], "method": "The Kubo–Greenwood formula, summed by our own script on the levels and velocities of plane-wave PAW DFT in VASP 6.6.1, in r²SCAN, PBEsol and LDA, all on structures that PBEsol relaxed at 400 eV on 2×2×2 k-points. Each method has one self-consistent run on each cell, on 8 other inequivalent k-points, at 400 eV, with a Gaussian smearing of 0.1 eV and the PBE PAW datasets Br and Ir. The runs have no spin, and no moments were tried. A periodic cell conducts perfectly by itself, so each one's conductivity, as a mean over directions, was summed with an added scattering rate η of 0.1 to 0.5 eV (a Lorentzian's half width), and fitted to 1/(ρ + aη) + cη. The result is the cells' mean ρ, and the extrapolation is our own. The atoms are at rest, so it leaves out phonons, as well as grain boundaries, surfaces, spin–orbit coupling and localisation beyond the cell.", "structures found by": "Three supercells of different shapes each had 208 Ir sites. In each, 6 random Ir atoms were replaced by Br. Each cell was shaken and relaxed on the learned potential PET-MAD, and PBEsol then relaxed its atoms and its cell. The disorder is frozen in, and wasn't annealed. We didn't calculate whether the crystal would hold so much, or would hold it in this form, so a real film may instead have other defects, clusters or a second phase.", "our tests": "We compared about 680 of our results with about 3 defects for each 100 sites, in PBEsol, with the dilute limit by another method and program, which they needn't match exactly. In hosts with ample carriers, about 530 defects with no spin gave a median of 0.99 times that limit, with four fifths between 0.78 and 1.22 times, and all between 0.3 and 2.5. Another 70 weak scatterers, whose limit is under 5 µΩ·cm, gave 0.8 to 2.3 times, and 34 that were run with spin 0.2 to 1.9. In semimetals and other hosts with few carriers, 46 gave 0.1 to 3.3 times. That leaves out the cases that we call unresolved and ten whose guests lay in another place, and no larger amount was compared. The functionals share these errors, so their spread is no bound on them.", "lab check": "This method narrowly passed its lab check on crystals. r²SCAN (or PBEsol, for three with moments) was off by a factor of 1.32 on average, where our limit for passing is 1.35, against the measured residual resistivities of 21 crystals with 2 to 26% of vacancies or solutes. It gave 0.6 to 1.3 times the measured value, but 3.5 times for one nitride whose perfect crystal is unstable. It put in the right order all ten pairs that differ only in amount, and whose measured values differ by over 20%. None had interstitials or exchanged atoms, and none was of NiAl, TiN, Ru, Mo, Rh or Ir.", "results": {"r²SCAN": {"the residual resistivity, in µΩ·cm": 14.8, "the same from each cell alone, µΩ·cm": [13.8, 14.8, 15.9], "the same from η of 0.2 to 0.6 eV, µΩ·cm": 15.4, "the same for the perfect crystal, which should give zero, µΩ·cm": 0.1, "states at the Fermi level, per eV and atom": 0.87, "the perfect crystal's states there": 0.81}, "PBEsol": {"the residual resistivity, in µΩ·cm": 14.9, "the same from each cell alone, µΩ·cm": [13.9, 14.9, 15.9], "the same from η of 0.2 to 0.6 eV, µΩ·cm": 15.5, "the same for the perfect crystal, which should give zero, µΩ·cm": 0.1, "states at the Fermi level, per eV and atom": 0.91, "the perfect crystal's states there": 0.84}, "LDA": {"the residual resistivity, in µΩ·cm": 14.8, "the same from each cell alone, µΩ·cm": [13.9, 14.8, 15.8], "the same from η of 0.2 to 0.6 eV, µΩ·cm": 15.4, "the same for the perfect crystal, which should give zero, µΩ·cm": 0.1, "states at the Fermi level, per eV and atom": 0.9, "the perfect crystal's states there": 0.84}}, "the methods' range, as % of their mean": 1, "the resistivity over the number of defects for each 100 of all the sites, µΩ·cm": {"r²SCAN": 5.1, "PBEsol": 5.2, "LDA": 5.1}, "each element's rough share of the states at the Fermi level within the atoms' spheres, in r²SCAN, %": {"Ir": 99, "Br": 1}, "the relaxed cells, in PBEsol": {"density, g/cm³": 22.1, "the perfect crystal's density, g/cm³": 22.6, "swelling over the perfect crystal with as many sites, % by volume (unsure by 0.5 points or more)": 0.9, "the largest principal strain of any cell against the perfect crystal, at equal volumes, % (unsure by up to 2 points)": 0.1, "rms move of the atoms from their sites, Å": 0.06, "shortest and typical distance from an atom of the first element to the nearest of the second, Å": {"Br–Br": [2.87, 4.53], "Br–Ir": [2.39, 2.57], "Ir–Ir": [2.6, 2.68]}}, "the first cell": {"vectors, Å": [[3.85, -9.62, 9.621], [3.846, -7.692, -11.54], [13.454, 5.764, 0.001]], "atoms, Å": [["Br", 15.23, -0.14, -3.93], ["Br", 11.6, -7.48, 7.58], ["Br", 3.85, -2.27, -1.78], ["Br", 11.56, 1.99, 2.18], ["Br", 3.86, 0.28, -0.36], ["Br", 3.88, -1.77, 1.65], ["Ir", 17.34, -3.83, -9.6], ["Ir", 17.35, -5.8, -7.64], ["Ir", 17.31, -7.71, -5.75], ["Ir", 15.38, -11.54, -3.84], ["Ir", 17.3, -9.62, -3.83], ["Ir", 19.23, -7.7, -3.83], ["Ir", 15.38, -13.42, -1.87], ["Ir", 17.31, -11.53, -1.91], ["Ir", 19.23, -9.62, -1.91], ["Ir", 11.56, -5.77, -9.63], ["Ir", 13.42, -3.81, -9.62], ["Ir", 15.38, -1.93, -9.61], ["Ir", 9.63, -9.63, -7.65], ["Ir", 11.55, -7.7, -7.67], ["Ir", 13.41, -5.78, -7.65], ["Ir", 15.37, -3.81, -7.65], ["Ir", 9.61, -11.54, -5.76], ["Ir", 11.54, -9.62, -5.75], ["Ir", 13.45, -7.7, -5.75], ["Ir", 15.38, -5.78, -5.76], ["Ir", 17.31, -3.86, -5.74], ["Ir", 9.61, -13.45, -3.85], ["Ir", 11.53, -11.53, -3.84], ["Ir", 13.45, -9.62, -3.84], ["Ir", 15.38, -7.7, -3.84], ["Ir", 17.3, -5.78, -3.84], ["Ir", 9.58, -15.35, -1.89], ["Ir", 11.54, -13.47, -1.91], ["Ir", 13.46, -11.53, -1.91], ["Ir", 15.38, -9.61, -1.92], ["Ir", 17.31, -7.7, -1.91], ["Ir", 15.38, -11.52, 0.02], ["Ir", 17.32, -9.61, 0.01], ["Ir", 19.23, -7.7, 0.01], ["Ir", 5.73, -7.66, -9.57], ["Ir", 7.68, -5.74, -9.53], ["Ir", 9.61, -3.84, -9.6], ["Ir", 5.76, -9.63, -7.66], ["Ir", 7.69, -7.66, -7.64], ["Ir", 9.62, -5.77, -7.68], ["Ir", 11.54, -3.85, -7.69], ["Ir", 13.45, -1.92, -7.69], ["Ir", 15.38, 0.01, -7.68], ["Ir", 5.78, -11.55, -5.75], ["Ir", 7.69, -9.62, -5.79], ["Ir", 9.61, -7.7, -5.76], ["Ir", 11.53, -5.77, -5.75], ["Ir", 13.45, -3.86, -5.76], ["Ir", 15.39, -1.96, -5.8], ["Ir", 7.69, -11.54, -3.84], ["Ir", 9.62, -9.62, -3.84], ["Ir", 11.53, -7.7, -3.83], ["Ir", 13.46, -5.78, -3.84], ["Ir", 15.39, -3.85, -3.84], ["Ir", 7.69, -13.45, -1.92], ["Ir", 9.62, -11.54, -1.91], ["Ir", 11.54, -9.62, -1.91], ["Ir", 13.46, -7.7, -1.92], ["Ir", 15.38, -5.78, -1.92], ["Ir", 17.31, -3.86, -1.92], ["Ir", 7.69, -15.37, 0.01], ["Ir", 9.62, -13.45, 0.01], ["Ir", 11.54, -11.54, 0.01], ["Ir", 13.46, -9.62, 0.01], ["Ir", 15.38, -7.69, 0.0], ["Ir", 17.31, -5.78, 0.0], ["Ir", 13.47, -11.54, 1.94], ["Ir", 15.38, -9.62, 1.91], ["Ir", 17.3, -7.69, 1.92], ["Ir", 3.84, -7.67, -7.67], ["Ir", 5.77, -5.76, -7.69], ["Ir", 7.7, -3.83, -7.68], ["Ir", 5.77, -7.7, -5.76], ["Ir", 7.69, -5.76, -5.75], ["Ir", 9.62, -3.85, -5.76], ["Ir", 11.53, -1.93, -5.77], ["Ir", 13.41, 0.01, -5.81], ["Ir", 5.78, -9.63, -3.84], ["Ir", 7.69, -7.7, -3.84], ["Ir", 9.62, -5.78, -3.84], ["Ir", 11.52, -3.86, -3.84], ["Ir", 13.41, -1.98, -3.83], ["Ir", 5.78, -11.55, -1.92], ["Ir", 7.7, -9.62, -1.92], ["Ir", 9.61, -7.7, -1.92], ["Ir", 11.53, -5.79, -1.92], ["Ir", 13.45, -3.87, -1.92], ["Ir", 15.38, -1.98, -1.88], ["Ir", 7.7, -11.54, 0.01], ["Ir", 9.62, -9.62, 0.0], ["Ir", 11.54, -7.7, 0.0], ["Ir", 13.46, -5.78, 0.0], ["Ir", 15.38, -3.87, 0.01], ["Ir", 7.69, -13.46, 1.93], ["Ir", 9.61, -11.54, 1.93], ["Ir", 11.54, -9.61, 1.92], ["Ir", 13.46, -7.7, 1.92], ["Ir", 15.38, -5.77, 1.92], ["Ir", 17.3, -3.85, 1.92], ["Ir", 13.47, -9.62, 3.84], ["Ir", 15.38, -7.69, 3.84], ["Ir", 17.29, -5.78, 3.84], ["Ir", 3.89, -5.76, -5.8], ["Ir", 5.77, -3.84, -5.77], ["Ir", 7.71, -1.94, -5.8], ["Ir", 3.89, -7.73, -3.83], ["Ir", 5.76, -5.78, -3.85], ["Ir", 7.7, -3.86, -3.85], ["Ir", 9.62, -1.93, -3.85], ["Ir", 11.55, -0.01, -3.84], ["Ir", 13.4, 1.96, -3.85], ["Ir", 5.78, -7.71, -1.92], ["Ir", 7.7, -5.79, -1.92], ["Ir", 9.61, -3.86, -1.92], ["Ir", 11.53, -1.96, -1.92], ["Ir", 13.41, -0.01, -1.88], ["Ir", 5.77, -9.62, 0.01], ["Ir", 7.7, -7.71, 0.0], ["Ir", 9.62, -5.78, 0.0], ["Ir", 11.53, -3.86, 0.01], ["Ir", 13.45, -1.95, 0.0], ["Ir", 15.37, -0.04, -0.01], ["Ir", 5.77, -11.53, 1.91], ["Ir", 7.7, -9.62, 1.92], ["Ir", 9.62, -7.69, 1.92], ["Ir", 11.54, -5.78, 1.92], ["Ir", 13.45, -3.86, 1.92], ["Ir", 15.38, -1.95, 1.93], ["Ir", 7.7, -11.53, 3.86], ["Ir", 9.62, -9.62, 3.83], ["Ir", 11.54, -7.7, 3.85], ["Ir", 13.46, -5.77, 3.84], ["Ir", 15.38, -3.85, 3.84], ["Ir", 13.5, -7.72, 5.74], ["Ir", 15.38, -5.76, 5.77], ["Ir", 17.29, -3.85, 5.76], ["Ir", 5.78, -13.42, 3.81], ["Ir", 3.86, -3.87, -3.89], ["Ir", 5.81, -1.91, -3.9], ["Ir", 7.7, -0.04, -3.9], ["Ir", 3.88, -5.78, -1.91], ["Ir", 5.83, -3.9, -1.94], ["Ir", 7.7, -1.9, -1.94], ["Ir", 9.64, -0.05, -1.92], ["Ir", 11.5, 1.92, -1.89], ["Ir", 13.45, 3.85, -1.94], ["Ir", 3.85, -7.7, 0.01], ["Ir", 5.79, -5.8, 0.02], ["Ir", 7.72, -3.88, 0.0], ["Ir", 9.61, -1.94, 0.0], ["Ir", 11.52, -0.04, -0.01], ["Ir", 13.44, 1.89, -0.01], ["Ir", 5.77, -7.7, 1.93], ["Ir", 7.7, -5.8, 1.92], ["Ir", 9.62, -3.86, 1.93], ["Ir", 11.54, -1.91, 1.92], ["Ir", 13.48, -0.07, 1.92], ["Ir", 5.77, -9.62, 3.84], ["Ir", 7.69, -7.69, 3.83], ["Ir", 9.62, -5.77, 3.83], ["Ir", 11.54, -3.84, 3.84], ["Ir", 13.45, -1.94, 3.86], ["Ir", 15.38, -0.02, 3.86], ["Ir", 5.74, -11.55, 5.73], ["Ir", 7.69, -9.6, 5.74], ["Ir", 9.59, -7.69, 5.71], ["Ir", 11.54, -5.72, 5.72], ["Ir", 13.47, -3.84, 5.77], ["Ir", 15.38, -1.94, 5.78], ["Ir", 13.5, -5.73, 7.71], ["Ir", 15.39, -3.83, 7.69], ["Ir", 1.88, -3.88, -1.93], ["Ir", 5.83, -0.01, -1.97], ["Ir", 3.84, -3.97, 0.05], ["Ir", 5.9, -1.96, 0.01], ["Ir", 7.69, -0.03, 0.04], ["Ir", 9.62, 1.9, 0.02], ["Ir", 11.54, 3.88, -0.03], ["Ir", 3.84, -5.78, 1.95], ["Ir", 5.81, -3.89, 1.95], ["Ir", 7.68, -1.96, 1.96], ["Ir", 9.59, -0.05, 1.92], ["Ir", 3.85, -7.7, 3.86], ["Ir", 5.77, -5.77, 3.85], ["Ir", 7.7, -3.85, 3.85], ["Ir", 9.61, -1.94, 3.86], ["Ir", 11.53, -0.06, 3.9], ["Ir", 5.76, -7.69, 5.75], ["Ir", 7.69, -5.75, 5.75], ["Ir", 9.61, -3.84, 5.77], ["Ir", 11.54, -1.94, 5.79], ["Ir", 5.7, -9.61, 7.65], ["Ir", 7.72, -7.61, 7.6], ["Ir", 9.58, -5.71, 7.7], ["Ir", 1.79, -1.94, 0.01], ["Ir", 5.78, 1.95, 0.07], ["Ir", 1.87, -3.89, 1.94], ["Ir", 5.82, 0.02, 1.98], ["Ir", 3.84, -3.88, 3.88], ["Ir", 3.85, -5.78, 5.78], ["Ir", 3.84, -7.67, 7.69], ["Ir", 7.7, -17.29, -1.91]]}, "run_times": ["relaxations with the learned potential PET-MAD, and not DFT, 4 runs (208 atoms): 32 to 81 s each on 4 vCPUs (AMD EPYC).", "PBEsol relaxation, in VASP, 7 runs (208 atoms): 1,807 to 11,839 s each on 32 vCPUs (AMD EPYC, Intel Xeon).", "r²SCAN single point with optical matrix elements, in VASP, 6 runs (208 atoms): 3,081 to 7,501 s each on 32 vCPUs (AMD EPYC, Intel Xeon).", "PBEsol single point with optical matrix elements, in VASP, 6 runs (208 atoms): 2,370 to 5,516 s each on 32 vCPUs (AMD EPYC, Intel Xeon).", "LDA single point with optical matrix elements, in VASP, 6 runs (208 atoms): 1,721 to 3,754 s each on 32 vCPUs (AMD EPYC, Intel Xeon)."]}